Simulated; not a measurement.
{"formula": "In2TiO5", "space_group": "Pnma", "property": "point defect", "of": {"defect": "interstitial Ti"}, "method": {"name": "r²SCAN supercell at one k-point, searched from several starting structures in PBEsol, relaxed in VASP, given its energies by single points in our DFT code, corrected for its size, and set against HSE06's band edges", "program": "VASP 6.6.1 for the supercells' structures, with our DFT code for their energies, our DFT code for the band edges and the permittivity, and pydefect 0.10.1 for the correction", "known_error": "This sort of defect wasn't checked systematically, but donors' levels deeper than 0.1 eV were 0.4 eV from measured ones on average, and anion vacancies' 0.6 eV; formation energies were 0.5 eV off for Schottky and Frenkel pairs, nearly all in halides, and a like calculation of neutral oxygen vacancies was 0.8 eV off. All those tests but the oxygen vacancies' had VASP's energies for the supercells, and not our DFT code's. The cells weren't relaxed again in our DFT code, which would usually change the energies only slightly. A capture's relaxation and emission peak are more sensitive to that."}, "notes": ["Charges from +4 to +2 were calculated, in a supercell of 128 atoms whose images lie 10.1 Å apart. There, at one mean-value k-point, away from Γ, VASP relaxed eight defect structures with PBEsol, and then, with r²SCAN, the best at each charge that the defect held. A relaxation stops, often at its first step in the second functional, once it is predicted to gain under 4 meV more in the first or 8 meV in the second, and that gain is counted. One that runs out of steps may have up to 50 meV left. The size correction (after Kumagai and Oba) uses a static permittivity of 18 to 28 by axis.", "Where Ti has a partly filled d or f shell, its levels are less sure, since r²SCAN misplaces such a shell.", "Only its likeliest places were calculated, so a lower one may have been missed. Only the nearest neighbours are listed, so longer bonds may be left out. In such a compound of Ti, HSE06's gap may be too wide as well as too narrow, and the levels' depths err with it. The edges' error also passes into the formation energies of charged states, and of those with a shallow or localised carrier.", "The remaining notes are on the crystal's structure and ground state.", "The gap in r²SCAN is typically 20 to 30% too narrow, by our tests."], "caution": "Some of these results are doubtful; see the notes after them.", "values": {"host_band_gap_eV": 3.69, "stable_charges": [4, 3, 2], "further_charges_may_be_stable": true, "transition_levels": [{"charges": "+4/+3", "above_valence_band_eV": 3.0, "below_conduction_band_eV": 0.69, "kind": "electron localised at the defect"}, {"charges": "+3/+2", "above_valence_band_eV": null, "below_conduction_band_eV": null}], "formation_energy_with_fermi_level_at_valence_band_top_eV": {"+4": -9.64, "+3": -6.63, "+2": null}, "formation_energy_with_fermi_level_in_mid_gap_eV": -2.25, "growth_for_these_energies": {"favours_the_defect": "most", "chemical_potentials_from_elements_at_0_K_eV": {"Ti": -3.85}, "in_equilibrium_with": ["solid TiO₂ from the Materials Project", "solid InO from Alexandria"]}, "opposite_growth": {"chemical_potentials_from_elements_at_0_K_eV": {"Ti": -7.78}, "in_equilibrium_with": ["O₂ gas at 1000 K and 1 bar", "solid In₂O₃ from the Materials Project"], "adds_to_formation_energy_eV": 3.93}, "unpaired_electrons": {"+4": 0, "+3": 1}, "capture_of_a_carrier": {"charge_before": 3, "captures": "hole", "zero_phonon_line_eV": 3.0, "relaxation_energy_eV": 0.95, "mean_phonon_energy_meV": 68, "huang_rhys_factor": 14.0, "classical_barrier_to_nonradiative_capture_eV": 1.11, "emission_peak_if_radiative_eV": 2.06, "emission_width_at_300_K_eV": 0.64}}, "structure": {"cell": {"a": 7.277, "b": 3.5, "c": 14.955}, "sites": [["In", "4c", 0.0999, 0.25, 0.0835], ["In", "4c", 0.1725, 0.25, 0.7395], ["Ti", "4c", 0.1088, 0.25, 0.4222], ["O", "4c", 0.2411, 0.25, 0.3195], ["O", "4c", 0.3464, 0.25, 0.4957], ["O", "4c", 0.3714, 0.25, 0.1487], ["O", "4c", 0.4264, 0.25, 0.9545], ["O", "4c", 0.4391, 0.25, 0.6756]], "relaxed_in": "r²SCAN", "starting_structure": "a calculated one from the Materials Project"}, "ground_state": {"method": "r²SCAN", "program": "our DFT code", "energy_above_hull_meV_per_atom": 0, "magnetic_order": "none"}, "notes_on_the_results": {"notes": ["Aligned by the mean electrostatic potential, HSE06's valence-band top lies 0.70 eV below r²SCAN's, and its conduction-band bottom 0.25 eV above r²SCAN's, whose gap is 2.74 eV with the supercell's settings. Unless it is said below, a deep level stays put while those edges move, so its depth changes by that edge's shift.", "The formation energies and levels are from single points in our DFT code with r²SCAN, at the same k-point, on the structures that VASP relaxed: the perfect cell's and the defect's at charges of +4, +3 and +2, and also as the trapped electron distorts it. The elements' energies are our DFT code's too, as the chemical potentials are. The structures, the spins, the orbitals that decide which states count, the band masses and the relaxation that follows a capture are VASP's. So are r²SCAN's own gap and band edges above, and the energy by which the perfect crystal traps a carrier, which therefore compares only roughly with the energies here.", "At the level (+4/+3) the electron is localised on a single Ti (one with 7 O neighbours). Its energy is taken from the orbital that it fills, in the distorted cell with that orbital empty, since r²SCAN would spread it out, and moves with the conduction-band bottom from r²SCAN to HSE06. The level (+3/+2) isn't given: a further electron may well be held like the one before it, but this method can't show how deeply. It isn't known whether the defect can turn negative.", "At a charge of +4, it has 7 O at 1.92 to 2.19 Å. At a charge of +3 the defect has the localised electron. 69% of its orbital is on one Ti, with 7% on another Ti nearby. The first Ti's 7 bonds to O, of 1.92 to 2.19 Å, lengthen by between 0.00 and 0.10 Å.", "At a charge of +2 it or the atoms near it can rearrange, but the best such structure that was found misses being stable by 0.27 eV where it comes nearest: it has 5 O at 1.92 to 2.11 Å.", "From its element at 0 K, whatever else that would form, it costs 3.85 eV less.", "At a charge of +3 the defect can capture a hole from the valence-band top, which frees 3.00 eV. The atoms then move, by 2.3 amu^½ Å in mass-weighted distance, and give 0.95 eV to phonons, so the emission peaks at 2.06 eV. Of that relaxation, 0.30 eV is the correction for the cell's size, mostly for the ions' polarisation beyond it. The motion and its forces are only those within the cell. By the forces that set off that motion, the phonons' mean energy is 68 meV, and so the Huang–Rhys factor is 14. That makes the band 0.60 eV wide at half its height in the cold, and 0.64 eV at 300 K. The two states' parabolas cross 1.1 eV up, which is the classical barrier to capture without light. Any error in HSE06's gap passes into these energies. Stiff modes rule the phonons' mean energy, so the Huang–Rhys factor is a lower bound. The hole is taken from its band's edge, though by this method it first traps itself in this crystal, by 0.71 eV, which would lower the zero-phonon line by as much. In our tests in GaN, this method's emission peaks were 0.15 to 0.9 eV too low.", "These further numbers aren't settled. By r²SCAN's own states, at +4, +3 and +2, without the trapped one, the metastable (+3/+2) lies 0.52 eV below the conduction-band bottom, and (+4/+2) lies 0.25 eV below the conduction-band bottom.", "Whether a charge more negative than +2 is stable isn't known, since that turns on an energy that this method can't give.", "These numbers aren't settled, and are only for information. With the Fermi level at the valence-band top, the formation energy came out at −3.02 eV or less at a charge of +2, 0.64 eV or less at +1 and 4.32 eV or less at 0. A bound isn't a run's energy, but that of the next charge with a weakly bound carrier added.", "O₂ is taken as no richer than at 1000 K and 1 bar, and all else is at 0 K. With the Fermi level less than 2.41 eV above the valence-band top its energy is below zero, so it would form until it had pushed the Fermi level back."]}, "run_times": {"this_property": ["Our DFT code, r²SCAN single point, 6 runs: from 18 s (32 atoms, 30 k-points) to 2.7 min (128 atoms, 1 k-point) on 4 vCPUs, summing to 8.7 min.", "Our DFT code, HSE06 single point with band energies (32 atoms, 30 k-points, bands at 3 k-points): 3.9 min on 16 vCPUs (AMD EPYC).", "Our DFT code, r²SCAN single point with band energies (32 atoms, 64 k-points, bands at 4 k-points): 13 s on 16 vCPUs (AMD EPYC).", "Our DFT code, r²SCAN single point with band energies (32 atoms, 64 k-points, bands at 14 k-points): 58 s on 4 vCPUs (Intel Xeon).", "Our DFT code, r²SCAN DFPT Γ-point phonons, permittivity and Born charges with their ground state (32 atoms, 42 k-points, further k-points of its own for the field's response): 1.8 min on 16 vCPUs (AMD EPYC).", "pydefect, finite-size charge corrections, 18 runs: 2 to 6 s each on 4 vCPUs, summing to 54 s.", "Its runs, timed or not, include those on the perfect crystal, and any on an element, but not those behind its hull of competing phases."]}}